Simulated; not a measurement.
{"material": "amorphous Ti₀.₉Mg₀.₁O₁.₉ on 4H-SiC", "family": "amorphous insulators on GaN and silicon carbide", "design": {"channel": "4H-SiC", "host": "Ti", "guest": "Mg", "share": 0.1, "nitrogen": 0}, "what": "band alignment of amorphous Ti₀.₉Mg₀.₁O₁.₉ on 4H-SiC(0001)", "method": "The line-up is the mean of 10 stacks in r²SCAN, and the insulator's edges are the median of 6 vibrating cells in dielectric-dependent PBE0. All were quenched with the learned potential PET-MAD. The channel's edges are HSE06's, with spin–orbit coupling. The code is our DFT code, but for the channel's lattice and spin–orbit shift and the permittivity, which are VASP's. The interfaces are abrupt, with no interlayer. A stack has a gap if r²SCAN gives it over 0.3 eV at its one k-point. The others are averaged in, and the barriers are unsound if they are the majority. VASP is version 6.6.1, in our patched build r9 for the channel, and our patched build r10 for the permittivity. Stacks and cells of the glass are tested by their structures, with limits of our own, and those that fail are left out of the means. A stack fails if no chain of bonds leads through its insulator, if it holds a molecule of N₂, or if it partly crystallised. A cell of the glass fails for either of the last two reasons, and also counts as partly crystallised if neighbouring cations' bond-order vectors q₆ overlap by over 0.5 on average. One with a bond between two anions is also run in r²SCAN on 2×2×2 k-points, and fails unless it has a gap of at least 0.5 eV there. Any that fail several tests are counted under only one. The method's own check against measurements was made without these tests. In 5 of the 6 cells of the glass that count, the conduction edge passes over a different number of empty levels in the snapshot than at rest, so its shift with the vibrations is partly a change of level. PET-MAD gives forces in two ways, as the gradient of its energy and by a quicker direct prediction, which needn't agree with it. The glass alone was quenched with the gradient. The stacks, and the glasses in the method's own check against measurements, were quenched with the direct forces. On average, the middles of the stacks' films are 88% as dense as the glass. The optical permittivity is from r²SCAN in VASP.", "check_against_measurements": {"summary": "Barriers for holes were compared with 18 photoemission values from three groups, mostly of simple oxides on GaN. A change of insulator within one group's values was 0.63 eV off, against 1.03 eV for predicting no change, but among the metal oxides alone it was hardly better than predicting no change. Barriers for electrons failed the same check (1.6 eV off, no better than no change), and oxynitrides, the interface's own dipole and the other properties are unchecked.", "properties": {"barrier for holes": {"bar": "missed, with an error in a change of 0.63 eV, where 0.5 was allowed and predicting no change gives 1.03", "least_change_taken_as_resolved": "0.65 eV"}}, "failed": {"barrier for electrons": "an error in a change of 1.63 eV, against a bar of 0.50 and 1.60 for predicting no change"}}, "known_limit": "Against 12 measured cases on GaN and SiC, ten of this method's conduction edges were within about 0.8 eV, as often high as low. MgO's was about 3 eV too low, and that of an oxide of Al and Ti 1.5 eV too high. So a change in the barrier for electrons between insulators was no better than predicting none.", "caveats": ["By our own rule, a cell is partly crystallised if its cations' strongest Bragg peak is over half a perfect crystal's. Glassy ones have 0.15 to 0.4 of it, and some lie between.", "The hybrid's gaps of these glasses can miss those of real films by about 2 eV either way. Silica's is 9.9 eV against a measured 8.9 (Afanas'ev and Stesmans, 2000), and MgO's barriers on GaN are 2.3 eV for holes and 0.1 for electrons, against a measured 1.2 and 2.8 (Supardan and colleagues, 2019)."], "percent_of_stacks_with_a_gap": 100.0, "channel_gap_ev": 3.137, "values": {"electron_barrier_ev": -0.378, "hole_barrier_ev": 2.059, "insulator_gap_ev": 4.818, "density_g_cm3": 3.285, "optical_permittivity": 4.474}, "standard_errors_of_sampling": {"electron_barrier_ev": 0.093, "hole_barrier_ev": 0.081, "insulator_gap_ev": 0.137, "density_g_cm3": 0.042, "optical_permittivity": 0.092}, "tests_of_the_structures": {"stacks": {"calculated": 10, "passed": 10}, "cells_of_the_glass": {"calculated": 6, "passed": 6}}, "definitions": "The barrier for holes is the channel's valence edge less the insulator's, and that for electrons is the insulator's conduction edge less the channel's. By our own rule, the glass's valence edge passes over one filled level for every 20 anions, which in oxides usually puts it 0.2 to 0.7 eV under the highest, and with nitrogen can put it further. Its conduction edge passes over up to as many empty levels that are spread over fewer than ten atoms.", "run_times": ["r²SCAN and HSE06 on the channel's crystal in our DFT code (8 atoms): 8 s on 16 vCPUs (Intel Xeon).", "melt and quench of the insulator on the channel with PET-MAD, 10 runs (279 atoms): 1,366 to 5,157 s each on 16 vCPUs (AMD EPYC).", "r²SCAN relaxation of the stack in our DFT code, 10 runs (375 atoms): 208 to 536 s each on 16 vCPUs (Intel Xeon).", "melt, quench and vibrations of the glass with PET-MAD, on its energy's gradient, 6 runs (107 atoms): 3,519 to 4,189 s each on 4 vCPUs (AMD EPYC).", "r²SCAN relaxation of the glass in our DFT code, 6 runs (107 atoms): 261 to 905 s each on 16 vCPUs (AMD EPYC, Intel Xeon).", "levels of the glass in our DFT code, once with HSE06 and twice with dielectric-dependent PBE0, 6 runs (107 atoms): 332 to 819 s each on 16 vCPUs (AMD EPYC, Intel Xeon)."]}